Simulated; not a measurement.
{"formula": "Ta2FePd", "space_group": "P4/mmm", "property": "optical response and colour of a metal", "method": {"name": "r²SCAN", "program": "dft", "known_error": "In our tests on 21 metals, its reflectance near 633 nm missed the measured one by 4 percentage points in the median, but by 19 to 28 in copper, TiN and AuAl₂, and in an earlier test by 38 in VN."}, "notes": ["The spectrum is that of independent particles, without local fields or spin–orbit coupling. The free electrons' damping isn't calculated, but taken as 0.1 eV. The transitions between bands are smeared by 0.1 eV, and their lifetimes, which would smooth peaks and dips, are left out.", "A reflectance is a flat surface's at normal incidence, and the colour is that of its mirror reflection in daylight. They and ε are means over polarisations. The film is free-standing and has that mean ε, and the sunlight is AM1.5G. The sphere is far smaller than the wavelength, and a value for a range is a mean over photon energy.", "These are the figures of the magnetic order that is given, and can change much with that order. The plasma energy and colour can be far off if the moments are false.", "The lowest plasmon is taken as the first energy at which ε₁ rises through zero with an ε₂ under 2, or under 5 if that zero is sharp. The strongest peak of energy loss can lie far higher. Over 8 eV ε₁ often grazes zero, so the plasmon can be many eV wide, and another zero could have counted. Its energy hasn't been tested against measurement.", "The remaining notes are on the crystal's structure and ground state.", "r²SCAN puts the magnetic metals Cr, Fe and Co too low in energy beside many of their compounds, so one that has been made can seem unstable, most of all where that element is among its competing phases.", "r²SCAN can give a metal moments that are too large, or that the real one lacks, and can choose the wrong order."], "caution": "The crystal's structure or ground state is in some doubt; see the notes after the results.", "values": {"unscreened_plasma_energy_of_free_electrons_eV": 5.14, "least_unscreened_plasma_energy_over_polarisations_eV": 4.12, "polarisation_of_plasmon_and_onset": "across c", "lowest_plasmon_eV": 15.84, "interband_onset_eV": null, "reflectance_percent": {"450 nm": 53, "550 nm": 54, "633 nm": 60, "650 nm": 61}, "permittivity_at_633_nm": {"ε1": -5.2, "ε2": 18}, "interband_ε2": {"0.5 eV": 71, "0.75 eV": 64, "1 eV": 51, "1.25 eV": 44, "1.5 eV": 34, "2 eV": 18, "3 eV": 16, "5 eV": 12}, "plasmonic_quality_−ε1/ε2_at_633_nm": 0.29, "colour_CIELAB": {"L*": 79, "a*": 3, "b*": 2, "C*": 4}, "sunlight_absorbed_by_an_opaque_piece_percent": 36, "daylight_through_a_10_nm_film_percent": 24, "width_of_hyperbolic_range_eV": 0.0, "absorption_of_a_small_sphere_in_water_um2_per_um3": {"400 to 700 nm": 14, "700 to 1350 nm": 3.7}, "mean_interband_ε2_from_800_to_2500_nm": 52}, "structure": {"cell": {"a": 2.885, "c": 7.339}, "sites": [["Ta", "2g", 0, 0, 0.2244], ["Fe", "1c", 0.5, 0.5, 0], ["Pd", "1d", 0.5, 0.5, 0.5]], "relaxed_in": "r²SCAN", "starting_structure": "a calculated one from the Alexandria database"}, "ground_state": {"method": "r²SCAN", "program": "dft", "energy_above_hull_meV_per_atom": 120, "magnetic_order": "ferromagnetic", "kind_of_order_is_decided_in_this_method": false}, "notes_on_the_results": {"notes": ["The free electrons' plasma energy is 5.14 eV (5.6 across c and 4.1 along c). The plasmon is given for light polarised across c, where the crystal conducts best. That polarisation's ε₁ first rises through zero at 3.24 eV, but with an ε₂ of 13 that is too damped to count as a plasmon. The lowest zero that is sharp, or has little loss, is the plasmon at 15.84 eV.", "For light polarised across c, the ε₂ of the transitions between bands is already over 1 at 0.3 eV, the lowest energy that is looked at, so no onset is given. A clear window, in which it stays under 1 just above the plasmon, is looked for only where the plasmon lies under 5 eV.", "At 633 nm, by axis, ε is −9.6 + 18i across c and 3.4 + 19i along c. Depending on the polarisation, it reflects 64% across c and 50% along c, a contrast of 14 points.", "The absorption of a small sphere of it in water has no strong, clear peak between 0.5 and 5 eV, but rises to 45 μm² per μm³ by 5 eV. The sphere's plasmon needs ε₁ near −3.5 and a small ε₂.", "From 1.78 eV to 2.89 eV, ε₁ is negative for one polarisation and positive for another, and that is the widest of several such stretches. But to count as hyperbolic it has to be larger in size than ε₂ in both, and no such range is 0.05 eV wide. Within that stretch it comes nearest at 2.14 eV, where ε is −5.0 + 17i across c and 5.9 + 21i along c.", "The remaining notes are on the crystal's structure and ground state.", "The magnetic order is undecided, since the lowest states are too close to rank with confidence."]}, "run_times": {"this_property": ["r²SCAN single point with independent-particle optics (4 atoms, 3,456 k-points, 72 bands, k·p interpolation between the k-points, spin-polarised): 2.6 min on 4 vCPUs (AMD EPYC)."]}}